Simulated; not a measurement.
{"material": "amorphous Si₃₄Ge₃₃Se₃₃", "family": "infrared chalcogenide glasses", "design": {"base": "Se", "second": "Ge", "second_percent": 33, "third": "Si", "third_percent": 34, "fourth": null, "fourth_percent": 0}, "nominal_atomic_percent": {"Ge": 33.0, "Se": 33.0, "Si": 34.0}, "method": "One cell of this glass, which learned potentials quenched from the melt and DFT then relaxed. One cell's values scatter about the glass's. The melts were cooled under a load, which was chosen to bring six trial glasses near their measured densities. So fast a quench leaves more disorder than a real glass has, and the composition may really crystallise or unmix. VASP then calculated the cells in r²SCAN+rVV10 at one k-point, without spin. A cell counts as relaxed if no force is over 0.15 eV/Å. A learned potential proposes how the ions follow a strain or a field, and directions in which it slides are pinned. That can leave one cell's modulus a fifth too high. The moduli are Voigt's averages, an upper bound. Neighbours are counted within 0.4 Å of the sum of their covalent radii but not across four-membered rings, and their means are over the atoms. The mean bond length averages each kind of bond's median. The formation energy is from the elements' crystals and molecules, whose runs had their own cutoff and k-meshes, with no correction. The electrons' responses are plain r²SCAN's. The spectrum is of independent electrons on a finer mesh, with the empty bands raised by HSE06's shift. Tauc's line is fitted where α is 100,000 to 400,000 per cm. The index is at 1550 nm, from that spectrum alone. The index leaves out the defects' absorption, below the Tauc gap or under 0.25 eV in r²SCAN. A nearly gapless cell's index can be a fifth from the others'.", "check_against_measurements": {"summary": "Against measurements on chalcogenide films and glasses, this method's mean error, and its root-mean-square error in a change, were: density 3% low and 4% (32 cases, and 1 with no value); Young's modulus 14% low and 20% (32 cases); index 7% high and 11% (18 cases); dielectric constant κ 4% high and 24% (8 cases, and 2 with no value); Tauc gap 22% low and 29% (27 cases). Over amorphous materials of all sorts, they were 1% high and 2% for 50 bond lengths, and 1% high and 13% for 53 coordination numbers. Between like materials the Tauc gap did no better than predicting no change. There were too few cases to judge dielectric constant κ. No formation energy or thermal conductivity was compared.", "properties": {"density": {"bar": "met", "least_change_taken_as_resolved": "10%"}, "Young's modulus": {"bar": "missed, with an error in a change of 20%, against a bar of 13% and 44% for predicting no change", "least_change_taken_as_resolved": "22%"}, "refractive index": {"bar": "missed, with an error in a change of 11%, against a bar of 3.5% and 22% for predicting no change", "least_change_taken_as_resolved": "13%"}, "mean bond length": {"bar": "missed, with an error in a change of 2.7% among films, against a bar of 2% and 22% for predicting no change", "least_change_taken_as_resolved": "4%"}, "mean coordination number": {"bar": "missed, with an error in a change of 13% (15% among films), against a bar of 10% and 69% for predicting no change", "least_change_taken_as_resolved": "17%"}}, "failed": {"Tauc gap, between like materials": "an error in a change of 29%, against a bar of 9% and 24% for predicting no change"}}, "atoms_in_the_cell": {"Ge": 33, "Se": 33, "Si": 34}, "density_g_per_cm3": 4.013, "youngs_modulus_gpa": 53.011, "mean_coordination": 3.32, "mean_bond_length_angstrom": 2.392, "formation_energy_ev_per_atom": -0.044, "refractive_index": 3.342, "tauc_gap_ev": 1.242, "bulk_modulus_gpa": 35.684, "shear_modulus_gpa": 21.164, "hse06_gap_between_levels_at_gamma_ev": 0.794, "failures": ["It gave no response to a field. Its ε∞ was very uneven or far too large, as a level in the gap can make it, and is left out."], "structure_from_the_learned_potential": {"cubic_cell_side_angstrom": 13.466, "positions_angstrom": {"Ge": [[12.813, 1.197, 1.427], [2.127, 8.54, 5.747], [6.349, 7.574, 1.002], [13.278, 6.938, 1.03], [1.549, 2.091, 1.028], [9.506, 11.693, 11.425], [3.849, 8.69, 4.136], [11.053, 5.893, 6.57], [0.315, 10.151, 5.409], [6.356, 3.617, 11.393], [1.195, 11.781, 3.775], [5.867, 5.894, 7.859], [4.991, 6.547, 4.458], [10.299, 4.288, 13.247], [1.81, 4.168, 2.235], [13.154, 9.495, 11.789], [2.764, 13.396, 12.166], [4.126, 1.27, 4.395], [6.787, 3.865, 1.687], [12.736, 6.316, 4.74], [2.285, 12.702, 7.297], [12.704, 13.212, 10.903], [5.343, 5.735, 2.192], [13.23, 10.716, 0.554], [11.943, 3.922, 10.023], [0.032, 11.343, 7.624], [11.605, 3.38, 1.771], [9.761, 13.172, 0.025], [7.304, 4.85, 9.481], [12.207, 12.87, 13.367], [8.441, 8.122, 2.147], [5.209, 2.22, 0.809], [3.531, 0.907, 2.006]], "Se": [[8.99, 10.76, 0.325], [10.139, 0.653, 6.844], [8.239, 9.883, 3.742], [4.506, 10.934, 4.623], [4.826, 11.315, 10.232], [10.937, 12.435, 3.844], [2.635, 3.35, 4.382], [10.979, 2.573, 11.74], [7.326, 6.679, 12.504], [8.642, 3.183, 8.372], [1.619, 8.854, 9.142], [6.471, 11.606, 7.065], [5.452, 11.244, 0.428], [3.243, 8.371, 12.192], [11.907, 7.743, 7.913], [13.293, 5.628, 11.043], [7.863, 0.266, 9.712], [0.077, 1.322, 5.263], [6.944, 3.746, 5.424], [9.144, 6.394, 9.719], [9.928, 10.507, 6.9], [5.265, 8.027, 8.698], [10.744, 8.122, 12.167], [9.359, 6.164, 3.255], [13.348, 2.574, 8.7], [4.84, 2.242, 7.638], [7.658, 0.702, 3.726], [1.359, 11.964, 10.876], [8.199, 10.104, 10.162], [11.631, 10.986, 10.433], [10.328, 2.984, 3.957], [6.819, 0.707, 13.316], [2.794, 4.786, 9.519]], "Si": [[3.173, 1.029, 8.736], [9.913, 9.103, 5.102], [12.147, 8.716, 4.296], [13.034, 0.032, 3.484], [10.255, 8.918, 0.836], [6.325, 1.204, 11.138], [3.255, 5.198, 5.59], [4.617, 9.136, 0.445], [12.294, 8.974, 1.94], [13.127, 5.159, 2.638], [3.451, 12.368, 0.736], [2.258, 2.295, 12.179], [1.852, 2.678, 9.854], [6.95, 6.056, 5.753], [6.841, 11.697, 9.297], [7.951, 3.005, 3.547], [2.214, 7.215, 0.496], [2.103, 0.092, 5.106], [3.433, 9.014, 7.677], [0.58, 6.981, 8.217], [9.722, 0.766, 4.647], [1.861, 10.927, 1.664], [1.289, 6.391, 6.03], [11.461, 12.189, 6.345], [7.845, 4.509, 13.105], [10.245, 4.765, 8.563], [9.152, 6.9, 5.461], [4.376, 0.072, 10.497], [4.184, 3.644, 12.616], [4.185, 11.155, 6.972], [4.043, 4.383, 7.646], [2.94, 8.876, 1.985], [3.442, 5.241, 0.831], [11.841, 6.158, 12.748]]}}, "structure_relaxed_by_dft": {"cubic_cell_side_angstrom": 13.509, "positions_angstrom": {"Ge": [[12.817, 1.179, 1.367], [2.075, 8.524, 5.769], [6.369, 7.61, 1.001], [13.32, 6.981, 1.058], [1.513, 2.106, 0.998], [9.576, 11.719, 11.467], [3.798, 8.721, 4.159], [11.043, 5.914, 6.552], [0.263, 10.171, 5.432], [6.341, 3.617, 11.436], [1.18, 11.794, 3.798], [5.883, 5.901, 7.882], [4.956, 6.58, 4.476], [10.338, 4.383, 13.311], [1.808, 4.173, 2.228], [13.289, 9.477, 11.834], [2.764, 13.4, 12.198], [4.125, 1.284, 4.372], [6.803, 3.886, 1.694], [12.778, 6.316, 4.768], [2.258, 12.733, 7.34], [12.818, 13.187, 10.877], [5.342, 5.757, 2.209], [13.292, 10.701, 0.552], [12.026, 4.032, 10.004], [13.503, 11.422, 7.631], [11.648, 3.379, 1.757], [9.857, 13.196, 0.052], [7.311, 4.845, 9.518], [12.284, 12.848, 13.341], [8.459, 8.163, 2.135], [5.235, 2.228, 0.795], [3.523, 0.953, 1.994]], "Se": [[9.026, 10.793, 0.328], [10.26, 0.667, 6.861], [8.252, 9.906, 3.755], [4.497, 10.956, 4.646], [4.862, 11.337, 10.339], [10.944, 12.511, 3.807], [2.617, 3.371, 4.387], [11.149, 2.688, 11.786], [7.39, 6.709, 12.558], [8.695, 3.164, 8.465], [1.589, 8.801, 9.168], [6.419, 11.631, 7.11], [5.465, 11.296, 0.515], [3.265, 8.396, 12.239], [11.898, 7.783, 7.874], [13.343, 5.813, 10.967], [7.866, 0.252, 9.747], [0.073, 1.307, 5.21], [7.023, 3.791, 5.492], [9.159, 6.408, 9.716], [9.926, 10.607, 6.9], [5.371, 8.13, 8.553], [10.774, 8.132, 12.219], [9.37, 6.2, 3.26], [13.427, 2.649, 8.664], [4.882, 2.228, 7.651], [7.69, 0.773, 3.838], [1.419, 11.861, 10.933], [8.251, 10.139, 10.189], [11.688, 10.955, 10.489], [10.355, 3.029, 3.996], [6.922, 0.759, 13.358], [2.88, 4.766, 9.567]], "Si": [[3.207, 1.009, 8.756], [9.916, 9.131, 5.151], [12.142, 8.711, 4.336], [13.065, 0.01, 3.423], [10.3, 8.935, 0.823], [6.344, 1.193, 11.191], [3.218, 5.223, 5.611], [4.633, 9.186, 0.461], [12.318, 8.999, 1.982], [13.174, 5.166, 2.652], [3.445, 12.423, 0.756], [2.238, 2.266, 12.2], [1.864, 2.689, 9.858], [6.933, 6.101, 5.763], [6.856, 11.713, 9.347], [7.982, 3.065, 3.583], [2.217, 7.245, 0.514], [2.109, 0.08, 5.121], [3.388, 8.988, 7.712], [0.477, 6.83, 8.393], [9.795, 0.814, 4.677], [1.858, 10.961, 1.675], [1.235, 6.367, 6.13], [11.538, 12.217, 6.322], [7.873, 4.506, 13.128], [10.272, 4.786, 8.548], [9.135, 6.927, 5.461], [4.4, 0.053, 10.537], [4.18, 3.633, 12.651], [4.132, 11.149, 7.012], [4.065, 4.378, 7.645], [2.955, 8.915, 1.989], [3.441, 5.251, 0.832], [11.909, 6.188, 12.8]]}}, "run_times": ["melt and quench on a learned NEP in LAMMPS, and an anneal on PET-MAD-S 1.6, 6 runs (100 atoms): 849 to 1,333 s each on 4 vCPUs (AMD EPYC, Intel Xeon).", "r²SCAN+rVV10 relaxation in VASP, 6 runs (100 atoms): 274 to 587 s each on 16 vCPUs (AMD EPYC, Intel Xeon).", "r²SCAN response to a field in VASP, 4 runs (100 atoms): 1,047 to 2,305 s each on 16 vCPUs (AMD EPYC, Intel Xeon).", "r²SCAN+rVV10 force constants in VASP, 4 runs (100 atoms): 359 to 502 s each on 16 vCPUs (AMD EPYC, Intel Xeon).", "r²SCAN+rVV10 elastic constants in VASP, 6 runs (100 atoms): 547 to 1,816 s each on 16 vCPUs (AMD EPYC, Intel Xeon).", "HSE06 levels in VASP, 4 runs (100 atoms): 118 to 174 s each on 16 vCPUs (AMD EPYC).", "r²SCAN optical spectrum in VASP, 4 runs (100 atoms): 306 to 926 s each on 16 vCPUs (AMD EPYC, Intel Xeon)."]}